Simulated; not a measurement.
{"kind": "a ferroelectric domain wall's energy and its barrier to moving", "material": "HfO₂", "phase": "the polar orthorhombic phase (Pca2₁), with its long axis a, its polar and spacer layers of oxygen stacked along b, and its polar axis c. Its non-polar parent is taken as the cubic fluorite", "condition": "a bulk crystal strained across its polar axis, by −1% in both directions, with c relaxed, as in a film", "wall": "180° wall on (010), with the tetragonal pattern reversed and the polar layers in register, which is locally Pbca", "domains": "B is A under the operation (a,b,−c) about a cation's site of the cubic fluorite. The tetragonal pattern is the oxygen columns' alternating shift along a.", "route": "As the wall moves, the threefold oxygens pass through the cations' plane, into the next tetrahedron along c. A layer that is half switched shears towards the monoclinic phase, and isn't counted as a form of this wall.", "method": "Plane-wave PAW DFT at 0 K, with no applied field and no zero-point energy, in our DFT code, whose builds are named with the runs below. The main method is r²SCAN+rVV10, on whose forces the structures were relaxed. The periodic cell has 132 sites and two walls, and is 55 Å long. Its first two vectors are the single domain's, and its third was free, under that domain's own stress, so that the energies are enthalpies. The two domains were joined at a plane and relaxed, from 1 start. The learned potential PET-MAD then relaxed 15 shaken or shifted copies of one wall, and found no other low form that passed our tests, which bar a sheared one. The step is a climbing elastic band of 9 images, on which one wall moves by 4.97 Å to its next like place, everywhere at once. PET-MAD relaxed 4 starting paths, and DFT 1 of them, with steps that the potential proposed. The barrier counts from the wall's own form, and a band can pass a monoclinic layer that lies lower than its images show. For those starts and steps, a rough term for long-range electric fields was added to the potential. All that was done again in r²SCAN and PBEsol, each from its own relaxed crystal. The values in LDA and HSE06 are single points on the main method's structures, stretched to each one's own lattice, which tend to agree better than separate relaxations would. Our DFT code's energies are on a 4×4×1 k-mesh through Γ, where the relaxations had it shifted, at a cutoff of 540 eV (510 in HSE06). Its search for lower electronic states was on for each of those points, which were closed shells, without spin. A real wall moves far more easily, by small nuclei and with the help of heat.", "numerical_checks": "In a few early wurtzites and PbTiO₃, VASP's wall energies and barriers on the same structures lay within 3% of these. In 19 walls a search three times as wide changed no energy by over 0.1%, and lowered no barrier by over 3.4 mJ/m² (7%). In short cells of 17 wurtzites and PbTiO₃ the RPA's wall energies lay 3 to 14% over r²SCAN's, and its barriers within 9%. In AgI, CuI and CuBr its energies were 25 to 290% higher, and its barriers up to 41%. In nine fluorites its energies lay within 3%, but for the Pbca wall's, which were about 10 mJ/m² (35 to 71%) lower, and its barriers were up to 54% higher. In longer cells GaN's values moved by under 1%, and the energy and barrier of PbTiO₃'s 90° wall by 1.5 and 11%.", "series": ["The 180° wall on (010), with the tetragonal pattern reversed and the polar layers in register, which is locally Pbca, moving so that the threefold oxygens pass through the cations' plane, into the next tetrahedron along c, in bulk HfO₂ that is strained across its polar axis, changing the biaxial strain"], "lab_check": "No measured wall energy, barrier or binding energy was found for HfO₂ or ZrO₂, so these values are unchecked. Of the first twelve 180° walls calculated in Hf₀.₅Zr₀.₅O₂, the main method's lowest is the one that is locally Pbca, which is the one that has been imaged (PMC8814215). That is a weak test, since earlier calculations agree. A preprint's line scans find more La at two of HfO₂'s walls than in the domains (arXiv:2603.15041), and our mark, set beforehand, was that La paired with a vacancy binds by over 0.05 eV at more than half of the walls. It does so at four of the six that were calculated, one of them by only 0.07 eV, and the other two give no binding, since the vacancy hops. That too is weak, as it tests only a sign, and our rule for telling a hop was settled after those runs.", "doubts": ["Some of these results are doubtful; see the notes after them."], "wall_energy_mJ_per_m2": {"r²SCAN+rVV10": -58.6, "r²SCAN": -48.8, "PBEsol": -49.7, "LDA": -55.8, "HSE06": -41.7}, "barrier_to_one_step_mJ_per_m2": {"r²SCAN+rVV10": 225.6, "r²SCAN": 233.6, "PBEsol": 222.7, "LDA": 238.9, "HSE06": 255.0}, "agreement": "The methods agree on the sign of the wall's energy, and span 29% of the largest value. The methods agree on the sign of the barrier, and span 13% of the largest value.", "frame": "The wall lies in the xy plane, with the domain A above it and B below, and a step moves it upwards, so that B grows. From the non-polar parent, A's cations are shifted against its anions towards +x, and B's towards −x, and at a 90° wall both towards +z as well. A row is a line of atoms along x.", "in_r²SCAN+rVV10": {"single_domain": {"lattice_Å": {"a": 5.179, "b": 4.967, "c": 5.076}, "tensile_stress_GPa": {"a": -5.3, "b": -5.1, "c": 0.0}, "change_of_polarisation_as_the_wall_passes_by_Berry_phases_µC_per_cm2": 134.8}, "expansion_across_the_wall_pm": -3, "offset_of_A's_cation_lattice_from_B's_along_x_and_y_pm": [-9, 0], "rows_across_the_wall": {"columns": "element, height above the wall (Å), shift along x (Å) from the middle of its four cations in the cubic parent", "rows": ["O -7.5 0.589", "O -7.5 0.591", "O -5.0 0.000", "O -5.0 -0.001", "O -2.5 0.610", "O -2.5 0.621", "O 0.0 0.015", "O 0.0 -0.015", "O 2.5 -0.621", "O 2.5 -0.610", "O 5.0 0.001", "O 5.0 0.000", "O 7.5 -0.591", "O 7.5 -0.589"]}, "bonds_and_charges": {"about": "An ion's neighbours are the counter-ions within 1.27 times the mean of its three shortest bonds.", "in_a_domain": {"O": {"least_and_most_Bader_charge": [-1.37, -1.36]}, "Hf": {"ions_by_number_of_neighbours": {"7": 4}, "shortest_mean_longest_bond_Å": [2.019, 2.134, 2.212], "least_and_most_Bader_charge": [2.73, 2.73]}}, "within_2.9_Å_of_the_wall": {"O": {"least_and_most_Bader_charge": [-1.37, -1.36]}, "Hf": {"ions_by_number_of_neighbours": {"7": 4}, "shortest_mean_longest_bond_Å": [2.019, 2.132, 2.201], "least_and_most_Bader_charge": [2.73, 2.73]}}, "the_same_at_the_top_of_the_step": {"Hf": {"ions_by_number_of_neighbours": {"6": 2, "7": 4}, "shortest_mean_longest_bond_Å": [1.992, 2.122, 2.208], "least_and_most_Bader_charge": [2.71, 2.73]}, "O": {"least_and_most_Bader_charge": [-1.37, -1.35]}}}, "step": {"wall's_area_in_the_cell_Å2": 26.3, "images'_energies_meV": [0, 7, 31, 176, 369, 21, 370, 216, 35, 6, 0], "share_of_the_step's_dipole_by_formal_charges": [0.0, 0.01, 0.02, 0.11, 0.26, 0.5, 0.73, 0.87, 0.98, 0.99, 1.0], "furthest_move": "O, by 1.20 Å", "order": "The cell's 2 moving rows go partly out of step."}}, "in_r²SCAN": {"lattice_Å": {"a": 5.194, "b": 4.98, "c": 5.09}, "tensile_stress_GPa": {"a": -5.0, "b": -5.0, "c": 0.0}, "change_of_polarisation_as_the_wall_passes_by_Berry_phases_µC_per_cm2": 136.8}, "in_PBEsol": {"lattice_Å": {"a": 5.176, "b": 4.967, "c": 5.075}, "tensile_stress_GPa": {"a": -5.0, "b": -4.8, "c": 0.0}, "change_of_polarisation_as_the_wall_passes_by_Berry_phases_µC_per_cm2": 134.5}, "band_edges": {"about": "On the k-mesh, with the potentials lined up in the middles of the domains.", "r²SCAN+rVV10": {"gap_of_a_single_domain_eV": 4.994, "gap_of_the_cell_with_walls_eV": 4.911, "shifts_of_its_valence_and_conduction_edges_eV": [-0.01, -0.09]}, "HSE06": {"gap_of_a_single_domain_eV": 6.13, "gap_of_the_cell_with_walls_eV": 6.046, "shifts_of_its_valence_and_conduction_edges_eV": [-0.01, -0.09]}}, "structure_in_r²SCAN+rVV10": {"about": "The atoms within 5.5 Å of the plane where the domains were joined, in Å.", "cell": [[5.076, 0.0, 0.0], [0.0, 5.179, 0.0], [0.0, 0.0, 54.577]], "atoms": ["O 1.317 1.355 -4.736", "O 3.855 1.235 -4.736", "O 1.316 3.946 -5.175", "O 3.854 3.822 -5.175", "Hf 0.050 2.764 -3.808", "Hf 2.588 -0.174 -3.808", "O -0.619 1.938 -2.083", "O 1.919 0.652 -2.083", "O -0.607 4.525 -2.865", "O 1.931 3.244 -2.865", "Hf 0.032 0.179 -1.140", "Hf 2.570 2.411 -1.140", "O 1.288 1.356 0.232", "O 3.826 1.234 0.232", "O 1.257 3.823 -0.237", "O 3.795 3.946 -0.237", "Hf -0.025 2.769 1.136", "Hf 2.513 -0.179 1.136", "O 0.614 1.935 2.860", "O 3.152 0.655 2.860", "O 0.625 4.528 2.079", "O 3.163 3.241 2.079", "Hf -0.043 0.174 3.803", "Hf 2.495 2.415 3.803", "O 1.229 1.233 5.170", "O 3.767 1.357 5.170", "O 1.228 3.824 4.732", "O 3.766 3.944 4.732"]}, "notes_on_the_results": {"doubts": ["In r²SCAN: The band passes a form that lies at least 26 meV below both its ends (6% of its height), which the values leave out.", "In PBEsol: The band passes a form that lies at least 23 meV below both its ends (6% of its height), which the values leave out."]}, "run_times": ["r²SCAN+rVV10 relaxation of the unit cell in our DFT code, with starts or steps proposed by the learned potential PET-MAD, and its Berry phases, 2 runs (12 atoms): 73 to 95 s each on 8 vCPUs (AMD EPYC).", "r²SCAN+rVV10 relaxations and elastic bands of a clean wall in our DFT code, with starts or steps proposed by the learned potential PET-MAD and a rough term for long-range fields (132 atoms): 5,769 s on 16 vCPUs (AMD EPYC).", "r²SCAN+rVV10 single points in our DFT code, with a search for lower electronic states (132 atoms): 1,417 s on 16 vCPUs (AMD EPYC).", "LDA relaxation of the unit cell in our DFT code, with starts or steps proposed by the learned potential PET-MAD, and its Berry phases, 2 runs (12 atoms): 55 to 97 s each on 8 vCPUs (AMD EPYC).", "LDA single points in our DFT code, with a search for lower electronic states (132 atoms): 382 s on 16 vCPUs (AMD EPYC).", "HSE06 relaxation of the unit cell in our DFT code, with starts or steps proposed by the learned potential PET-MAD, 2 runs (12 atoms): 63 to 91 s each on 8 vCPUs (AMD EPYC).", "HSE06 single points in our DFT code, with a search for lower electronic states (132 atoms): 159 s on one H200.", "r²SCAN relaxation of the unit cell in our DFT code, with starts or steps proposed by the learned potential PET-MAD, and its Berry phases, 2 runs (12 atoms): 61 to 95 s each on 8 vCPUs (AMD EPYC).", "r²SCAN relaxations and elastic bands of a clean wall in our DFT code, with starts or steps proposed by the learned potential PET-MAD and a rough term for long-range fields (132 atoms): 4,552 s on 16 vCPUs (AMD EPYC).", "r²SCAN single points in our DFT code, with a search for lower electronic states (132 atoms): 1,396 s on 16 vCPUs (AMD EPYC).", "PBEsol relaxation of the unit cell in our DFT code, with starts or steps proposed by the learned potential PET-MAD, and its Berry phases, 2 runs (12 atoms): 63 to 70 s each on 8 vCPUs (AMD EPYC).", "PBEsol relaxations and elastic bands of a clean wall in our DFT code, with starts or steps proposed by the learned potential PET-MAD and a rough term for long-range fields (132 atoms): 4,108 s on 16 vCPUs (AMD EPYC).", "PBEsol single points in our DFT code, with a search for lower electronic states (132 atoms): 392 s on 16 vCPUs (AMD EPYC)."]}